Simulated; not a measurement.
{"formula": "GaPoBr", "space_group": "P2_1/c", "property": "point defect", "of": {"defect": "Po vacancy"}, "method": {"name": "DD-RSH-CAM supercell at one k-point, with the atoms held where r²SCAN+rVV10 left them after a search in PBEsol, and corrected for its size", "program": "VASP 6.6.1, with our DFT code for the band gap and the permittivities, and pydefect 0.10.1 for the correction", "known_error": "Seven anion vacancies' levels were 0.2 eV from measured ones on average."}, "notes": ["Charges from +2 to −2 were calculated, in a supercell of 48 atoms whose images lie 11.0 Å apart. There, at one mean-value k-point, away from Γ, VASP relaxed 15 defect structures with PBEsol, and then, with r²SCAN+rVV10, the best at each charge that the defect held. A relaxation stops, often at its first step in the second functional, once it is predicted to gain under 4 meV more in the first or 8 meV in the second, and that gain is counted. One that runs out of steps may have up to 50 meV left. The size correction (after Kumagai and Oba) uses a static permittivity of 6.0 to 12.3 by axis.", "The remaining notes are on the crystal's structure and ground state.", "Nearly all the compounds of Po from which the hull is built are copies of like elements' compounds, so a missing competing phase is likelier than usual.", "Without spin–orbit coupling, the gap in r²SCAN+rVV10 of a compound of Pb, Bi or Po can be far wider than the real one, as it is in PbTe and Bi₂Te₃.", "With spin–orbit coupling a gap in r²SCAN+rVV10 is usually too narrow, so it needn't be nearer the real one than the gap without."], "caution": "Some of these results are doubtful; see the notes after them.", "structure": {"cell": {"a": 7.424, "b": 7.317, "c": 8.154, "beta": 117.71}, "sites": [["Ga", "4e", 0.0341, 0.1999, 0.3983], ["Po", "4e", 0.2063, 0.6379, 0.9322], ["Br", "4e", 0.3195, 0.1153, 0.0833]], "relaxed_in": "r²SCAN+rVV10", "starting_structure": "a guess, made by putting other elements into another crystal's structure, with its cell estimated from like compounds, by learned potentials and a fit to DFT's volumes"}, "values": {"host_band_gap_eV": 2.64, "stable_charges": null, "transition_levels": [{"charges": "+2/0", "above_valence_band_eV": 0.96, "below_conduction_band_eV": 1.68}, {"charges": "0/-2", "above_valence_band_eV": null, "below_conduction_band_eV": null}]}, "ground_state": {"method": "r²SCAN+rVV10", "program": "our DFT code", "energy_above_hull_meV_per_atom": 20, "magnetic_order": "none"}, "notes_on_the_results": {"notes": ["VASP then ran DD-RSH-CAM on five of the defect's structures and on the perfect cell, with the atoms held. Those are the states that were stable in r²SCAN or might become so, and the hybrid hasn't tested any other charge. The valence-band top is the perfect cell's highest level, moved by r²SCAN's step from its k-point to the true top, and the gap of 2.6 eV is DD-RSH-CAM's by our DFT code. These values leave out spin–orbit coupling, which narrows the ground state's gap by 0.56 eV. DD-RSH-CAM's share of exact exchange falls from 100% at short range to 15% at long range, which is the inverse of the crystal's electronic permittivity, and is half way between at 0.4 Å.", "As the Fermi level rises through the gap, the defect's charge seems to go from +2 to 0, then −2. (+2/0) lies 0.96 eV above the valence-band top and 1.68 eV below the conduction-band bottom. It takes more than one electron at once (negative U), and there the charge +1 lies 0.25 eV higher. (0/−2) isn't settled: at a charge of −1, no state was found that holds its hole, but with a calculated band mass of 0.46 free-electron masses that would be bound too tightly for a hydrogen-like model. Whatever that state's energy, the charges 0 and −2 cross 2.17 eV above the valence-band top and 0.47 eV below the conduction-band bottom. The charge of 0 may not be stable at all, since the state at a charge of −1 may lie lower.", "Counting from the valence-band top, the study from r²SCAN+rVV10's energies, in HSE06's gap of 2.2 eV, has (+2/0) at 0.62 eV; (0/−2) unsettled at 1.74 eV. That puts (+2/0) 1.58 eV below HSE06's conduction-band bottom.", "At a charge of +2, one Br atom nearby moves 2.1 Å towards the site, and then has 1 Ga at 2.31 Å. At a charge of 0, one Br atom nearby moves 1.6 Å towards the site, and then has 1 Ga at 2.35 Å. At a charge of −2, one Ga atom nearby moves 3.3 Å, into the empty site, and then has 2 Br at 2.35 to 2.72 Å and 2 Ga at 2.40 Å.", "At a charge of −2 at least one starting structure didn't settle, or rearranged the whole cell, and is left out.", "At a charge of −2 it has in effect become Ga on Po's site beside a vacancy of Ga. No barrier to that change was calculated, so a plain vacancy may persist, with other levels. Only the nearest neighbours are listed, so longer bonds may be left out.", "The remaining notes are on the crystal's structure and ground state.", "The crystal lies 20 meV per atom above another structure of this formula, one built by analogy with a form of GaTeCl, in space group Pnnm."]}, "run_times": {"this_property": ["Our DFT code, r²SCAN DFPT permittivity and Born charges with their ground state (12 atoms, 36 k-points, 360-point k-mesh for the field's response in a reduced basis): 19 min on 16 vCPUs (Intel Xeon).", "Our DFT code, RPA@r²SCAN dielectric matrix at one q-point with its ground state (12 atoms, 2 k-points, 1,636 empty bands, 150 eV screening cutoff): 82 s on 16 vCPUs (Intel Xeon).", "Our DFT code, DD-RSH-CAM single point (12 atoms, 30 k-points): 2.7 min on 16 vCPUs (Intel Xeon).", "Our DFT code, DD-RSH-CAM's screened stand-in single point with band energies (12 atoms, 30 k-points, bands at 2 k-points): 3.8 min on 16 vCPUs (Intel Xeon).", "Our DFT code, r²SCAN single point (12 atoms, 30 k-points): 18 s on 4 vCPUs (Intel Xeon).", "Our DFT code, r²SCAN single point (12 atoms, 5×5×5 k-mesh): 14 s on 16 vCPUs (Intel Xeon).", "Our DFT code, r²SCAN single point with band energies (12 atoms, 30 k-points, bands at 85 k-points): 25 s on 16 vCPUs (Intel Xeon).", "Our DFT code, r²SCAN single point with band energies, 3 runs (12 atoms): from 23 s (30 k-points, bands at 10 k-points) to 44 s (48 k-points, bands at 4 k-points) on 4 vCPUs (Intel Xeon), summing to 1.7 min.", "Our DFT code, HSE06 single point with band energies (12 atoms, 30 k-points, bands at 2 k-points): 3.3 min on 16 vCPUs (Intel Xeon).", "Our DFT code, r²SCAN DFPT Γ-point phonons, permittivity and Born charges with their ground state (12 atoms, 36 k-points, 360-point k-mesh for the field's response in a reduced basis): 26 min on 16 vCPUs (Intel Xeon).", "pydefect, finite-size charge corrections, 22 runs: 2 to 4 s each on 4 vCPUs, summing to 54 s.", "Its runs, timed or not, include those on the perfect crystal, and the semilocal search for the defect's structures."]}}